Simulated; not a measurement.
{"formula": "CaCuScSe3", "space_group": "Cmcm", "property": "effective masses", "method": {"name": "r²SCAN without spin–orbit coupling or phonons, as the bare bands' conductivity masses, averaged over each edge's carriers at 300 K", "program": "The DFT code and BoltzTraP2 26.3.1", "known_error": "In our tests against HSE06 with spin–orbit coupling, r²SCAN's mean masses were 8% off for the electrons of 12 semiconductors and 13% off for the holes of nine, which were mostly too light."}, "notes": ["A carrier's mass is the harmonic mean over directions.", "The distance to the next band is the least at one k-point, among the states within 0.1 eV of the edge.", "Coordinates of k are in the reciprocal axes of the conventional cell.", "The remaining notes are on the crystal's structure and ground state.", "r²SCAN puts Cu's and Ag's filled d levels too high, so such a compound's gap is typically 0.6 to 1.1 eV too narrow, and can close."], "caution": "The crystal's structure or ground state is in some doubt; see the notes after the results.", "structure": {"cell": {"a": 3.895, "b": 13.046, "c": 10.174}, "sites": [["Ca", "4c", 0, 0.2429, 0.25], ["Cu", "4c", 0, 0.5257, 0.25], ["Sc", "4a", 0, 0, 0], ["Se", "4c", 0, 0.9144, 0.25], ["Se", "8f", 0, 0.3622, 0.5626]], "relaxed_in": "r²SCAN", "starting_structure": "a calculated one from the Alexandria database"}, "values": {"electron_mass_mₑ": 0.84, "electron_masses_by_direction_mₑ": {"along a": 0.43, "along b": 1.6, "along c": 1.6}, "electron_density_of_states_mass_mₑ": 1.0, "effective_density_of_conduction_states_at_300_K_per_cm3": 2.5e+19, "conduction_bottom_at": "zone-boundary point k = (0, 1, 0)", "distance_to_the_next_conduction_band_eV": 0.11, "hole_mass_mₑ": 0.77, "hole_masses_by_direction_mₑ": {"along a": 0.53, "along c": 0.66, "along b": 2.0}, "hole_density_of_states_mass_mₑ": 1.2, "effective_density_of_valence_states_at_300_K_per_cm3": 3.1e+19, "valence_top_at": "Γ", "distance_to_the_next_valence_band_eV": 0.0}, "ground_state": {"method": "r²SCAN", "program": "dft", "energy_above_hull_meV_per_atom": 8, "magnetic_order": "none"}, "notes_on_the_results": {"notes": ["The remaining notes are on the crystal's structure and ground state.", "The crystal lies 8 meV per atom above another structure of this formula, one from Alexandria in space group P2_1/m."]}, "run_times": {"this_property": ["r²SCAN single point with band energies (12 atoms, 96 k-points, bands at 50 k-points): 30 s on 4 vCPUs (AMD EPYC).", "r²SCAN single point with band energies, 5 runs (12 atoms, 96 k-points): from 11 s (bands at 99 k-points) to 24 s (bands at 320 k-points) on 16 vCPUs (AMD EPYC), summing to 83 s.", "BoltzTraP2, band interpolation and Boltzmann transport (12 atoms, 6 bands, 486 irreducible k-points): 13 s on 4 vCPUs (Intel Xeon).", "Together these used 25 vCPU-minutes."]}}